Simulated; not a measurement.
{"material": "amorphous C₅₂Si₂₅H₂₃ at 2.574 g/cm³", "nominal_atomic_percent": {"C": 52.0, "H": 23.0, "Si": 25.0}, "how_its_cells_were_made": "Learned potentials (NEPs) cooled 6 melts of about 122 atoms (starting temperature 3900 to 4000 K) at 8.5 to 35 K/ps, at the stated density. Of several coolings of each, the amorphous one of lowest energy was annealed by the learned potential PET-MAD. The amorphous ones were 5 from NEP89 and 1 from the NEP fitted to PBEsol. VASP, in r²SCAN+rVV10 without spin, then relaxed each glass's atoms at 0 K. Springs hindered gas molecules from forming while it was hot. The density is an input. So fast a quench leaves far more dangling bonds than a real film has, and the composition may really crystallise or unmix.", "cell": "Number 2 of 6. One cell's values scatter about the glass's.", "atoms_in_the_cell": {"C": 63, "H": 28, "Si": 30}, "structure": {"method": "A learned potential's quench, last relaxed in r²SCAN+rVV10 by our DFT code.", "cubic_cell_side_angstrom": 10.164, "positions_angstrom": {"C": [[7.62, 5.69, 4.46], [8.67, 2.8, 7.52], [5.1, 7.98, 9.92], [0.78, 9.44, 9.04], [4.06, 9.4, 3.47], [8.52, 3.29, 2.86], [1.04, 3.77, 8.07], [1.5, 0.83, 4.83], [5.24, 1.57, 9.49], [5.93, 3.33, 5.54], [3.9, 1.88, 4.25], [9.49, 9.17, 6.38], [1.56, 3.34, 5.16], [9.53, 2.01, 0.17], [8.18, 7.15, 4.72], [6.4, 5.52, 3.43], [0.26, 4.73, 0.85], [4.01, 10.09, 0.48], [6.07, 7.68, 5.93], [6.71, 0.49, 6.51], [2.26, 5.53, 3.19], [6.21, 9.9, 7.68], [8.46, 0.67, 3.95], [8.96, 5.98, 8.76], [3.48, 8.64, 4.68], [4.01, 5.27, 0.55], [7.12, 2.56, 3.06], [7.08, 8.18, 4.88], [2.87, 4.23, 0.51], [8.16, 9.92, 9.17], [4.0, 3.3, 3.71], [6.78, 9.6, 8.88], [6.19, 9.02, 0.01], [1.3, 9.81, 3.78], [6.51, 8.13, 3.37], [2.21, 6.44, 8.7], [9.84, 6.67, 2.98], [1.72, 2.46, 2.81], [2.88, 1.41, 5.35], [0.69, 6.19, 5.86], [2.4, 8.64, 6.96], [4.08, 0.89, 9.5], [3.59, 9.24, 6.16], [6.76, 5.11, 7.32], [8.87, 7.7, 3.42], [3.73, 5.69, 5.84], [2.52, 2.7, 5.93], [3.69, 0.63, 6.36], [6.09, 1.29, 0.5], [5.57, 6.83, 3.36], [3.69, 8.65, 0.03], [8.58, 7.16, 7.89], [1.09, 0.61, 8.21], [5.51, 10.1, 0.97], [1.92, 8.49, 4.31], [7.48, 4.11, 0.11], [1.01, 2.25, 4.19], [4.2, 4.2, 8.17], [7.7, 7.82, 2.47], [7.17, 1.15, 3.33], [9.01, 3.35, 6.05], [5.16, 7.32, 8.52], [3.26, 2.27, 2.92]], "H": [[3.25, 3.24, 0.26], [3.28, 0.23, 1.22], [0.03, 6.88, 1.98], [6.64, 3.44, 0.28], [10.04, 5.9, 8.69], [3.1, 6.08, 2.75], [8.76, 6.24, 9.8], [0.53, 9.66, 10.09], [7.16, 5.11, 0.42], [5.59, 2.17, 8.66], [1.78, 10.08, 2.83], [6.78, 5.37, 2.39], [3.41, 0.05, 3.22], [3.9, 8.69, 2.64], [7.86, 2.06, 7.44], [5.24, 7.22, 0.53], [1.35, 1.74, 2.08], [10.06, 5.73, 0.99], [5.96, 2.07, 1.27], [3.74, 1.95, 2.0], [3.22, 8.14, 0.89], [0.12, 1.47, 0.76], [1.46, 8.44, 5.29], [4.78, 3.66, 8.91], [4.95, 4.86, 0.9], [3.74, 6.1, 1.2], [7.56, 6.86, 1.95], [4.98, 6.82, 2.44]], "Si": [[2.3, 8.35, 8.87], [2.97, 4.57, 4.55], [2.24, 6.69, 6.82], [9.32, 2.32, 4.34], [1.45, 4.86, 9.52], [5.8, 9.83, 2.89], [7.47, 4.36, 5.81], [5.78, 3.69, 3.73], [0.95, 9.99, 6.48], [7.96, 9.83, 5.49], [4.61, 7.09, 4.93], [1.18, 6.73, 4.03], [6.74, 6.9, 7.5], [4.0, 5.88, 8.94], [5.05, 8.65, 7.12], [5.39, 1.46, 5.67], [10.15, 2.18, 8.53], [5.1, 4.56, 6.67], [0.44, 4.35, 6.33], [2.76, 3.22, 7.7], [8.0, 8.91, 0.91], [9.28, 8.89, 8.26], [9.35, 7.31, 6.19], [8.83, 5.07, 3.29], [1.7, 4.23, 1.96], [9.63, 9.52, 3.06], [2.95, 1.04, 8.08], [9.02, 3.54, 1.01], [8.01, 0.95, 0.36], [7.94, 4.37, 8.49]]}}, "density": {"method": "It's an input.", "g_per_cm3": 2.57}, "pressure": {"method": "The static pressure at that density, in r²SCAN+rVV10 by our DFT code.", "known_error": "It was within 1.5 GPa of VASP's in 19 films. It depends on the quench, and isn't a prediction of a deposited film's stress.", "gpa": 2.9}, "thermal_conductivity": {"method": "Calculated by the harmonic theory of Allen and Feldman, in r²SCAN+rVV10 without spin, by our plane-wave PAW DFT code. That relaxed the cell's atoms again at its volume, to 0.003 eV/Å, and found its force constants by perturbation theory, at 500 eV and the k-point (¼, ¼, ¼). They were interpolated to 4×4×4 wavevectors, with the long-ranged forces of the Born charges. A mode's diffusivity sums its couplings to the others by the heat flux, and we gave that sum's delta function a Gaussian's standard deviation of 2 meV, which is four spacings of the lower half of the modes. The modes have Bose–Einstein statistics, and the structure is frozen at every temperature. Anharmonicity, the long free paths of sound waves, any electrons' heat and a film's interfaces are left out.", "known_error": "It failed its check, and can read far too low. For 17 films of silicon nitride, silicon and carbon at room temperature, it gave a median 0.7 of the measured value, and 0.4 to 1.0 for eight in ten. It told them apart no better than one constant does. Hydrogenated silicon came out at a third of the measured value, and a bulk diamond-like carbon at under a tenth. Three carbon films read 0.8 to 1.5 at room temperature, and 0.4 to 0.9 at 100 K.", "cautions": ["Some of these results are doubtful; see the notes after them."], "at_300_k_w_per_m_k": 1.05, "along_x_y_and_z_at_300_k_w_per_m_k": [1.18, 1.14, 0.839], "by_temperature_w_per_m_k": {"100 K": 0.415, "150 K": 0.657, "200 K": 0.834, "250 K": 0.962, "300 K": 1.05, "400 K": 1.17, "500 K": 1.24, "600 K": 1.28}, "notes_on_the_results": {"cautions": ["In this cell, halving or doubling the Gaussian changes the value at 300 K by 11%.", "In this cell, halving or doubling the Gaussian changes the value at 100 K by 25%."]}}, "dielectric_response": {"method": "Perturbation theory in r²SCAN+rVV10 by our DFT code, on a shifted 2×2×2 mesh, with the ions' part from the harmonic modes at Γ. One soft mode can dominate that part in a cell.", "known_error": "These weren't checked against measurements, and defect levels in a quenched cell's gap can inflate them. In 16 cells the electronic constant was a median 7% above that of a method in VASP, and the static one 11%.", "electronic_dielectric_constant": 7.94, "static_dielectric_constant": 10.7, "mean_born_charges_e": {"C": -1.16, "H": 0.01, "Si": 2.43}}, "run_times": ["r²SCAN+rVV10 relaxation, perturbation theory with a field and Allen–Feldman sums in our DFT code (121 atoms): 551 s on 16 vCPUs (AMD EPYC)."]}